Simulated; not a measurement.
{"formula": "Bi4Ge3O12", "space_group": "I-43d", "property": "refractive index and optical absorption", "method": {"name": "r²SCAN by independent particles, moved to HSE06's gap, without excitons, local fields, phonons or spin–orbit coupling", "program": "dft", "known_error": "In our tests on 54 crystals with direct gaps over 1.2 eV, it missed the refractive index measured below the gap by 3% on average, while Abbe numbers were about a quarter too high, and absorption near the edge was often only half the measured."}, "notes": ["If p, d or f levels of Bi form a band edge, spin–orbit coupling mixes them, which can brighten a weak or forbidden transition, though not one that parity forbids.", "The onsets share the error of HSE06's gap. In our tests on 56 compounds of Tl, Pb or Bi, HSE06 without spin–orbit coupling missed the measured gap by 0.5 eV on average, and was usually too wide.", "Coordinates of k are in the reciprocal axes of the conventional cell.", "The remaining notes are on the crystal's structure and ground state.", "With spin–orbit coupling a gap in r²SCAN is usually too narrow, so it needn't be nearer the real one than the gap without."], "caution": "Some of these results are doubtful; see the notes after them.", "values": {"refractive_index_at_long_wavelengths": 2.01, "electronic_permittivity": 4.05, "refractive_index_at_589_nm": 2.06, "abbe_number": 28, "onset_of_direct_absorption_at_1_per_μm_eV": 4.99, "onset_above_band_gap_eV": 0.03, "onset_of_direct_absorption_at_10_per_μm_eV": 5.18, "direct_absorption_at_589_nm_per_μm": 0, "efficiency_of_an_ideal_solar_cell_0.5_μm_thick_by_direct_absorption_percent": 0.0}, "measured": ["The measured electronic permittivity is 4.33, at room temperature, by infrared reflectivity, on a single crystal (Pylypets et al., arXiv:2410.20983, 2024).", "The measured refractive index is 2.109, for light of 589 nm (quoted by Fernandez et al., Scientific Reports, 2020).", "An index that is measured with visible or near-infrared light lies above its long-wavelength limit, and the more so the nearer the light is to the gap.", "Measured: electronic permittivity 4.335 (cubic eulytite, single crystal, 300 K, IR reflectivity).", "Measured: refractive index 2.15 (undoped).", "Measured: refractive index 2.109 (at 589 nm, sodium D line).", "Measured: refractive index 2.15 (298 K)."], "structure": {"cell": {"a": 10.543}, "sites": [["Bi", "16c", 0.0865, 0.0865, 0.0865], ["Ge", "12a", 0.375, 0, 0.25], ["O", "48e", 0.0383, 0.1238, 0.6804]], "relaxed_in": "r²SCAN", "starting_structure": "a measured one from the Crystallography Open Database"}, "ground_state": {"method": "r²SCAN", "program": "dft", "energy_above_hull_meV_per_atom": 0, "magnetic_order": "none"}, "notes_on_the_results": {"notes": ["Every transition is moved up by 0.78 eV, which makes the least direct gap 4.99 eV, as in HSE06. The band gap in HSE06 is 4.96 eV, and without phonons nothing is absorbed between the two.", "The transition across r²SCAN's least direct gap, at a point near k = (0.8, 0, 0), is weak: its Kane energy 2|p|²/m is 0.22 eV, as a mean over polarisations. That is summed over the 2 transitions within about 0.03 eV of the lowest. The first transition at that point whose mean Kane energy is 1 eV or more lies 0.55 eV higher.", "Up to 12 eV, the mean ε₂, smoothed, has peaks of 6.3 at 6.8 eV, 6.3 at 7.6 eV and 3.2 at 11.2 eV.", "Spin–orbit coupling, which is left out, narrows the least direct gap by 0.47 eV, and may move the onsets by as much.", "The remaining notes are on the crystal's structure and ground state.", "The ground state's band edges weren't searched for again with spin–orbit coupling, so its gap with that may be too wide.", "Without spin–orbit coupling, a wide gap in r²SCAN of an oxide of Bi is typically within about 10% of the measured edge of absorption."]}, "run_times": {"this_property": ["HSE06 single point with band energies (38 atoms, 2×2×2 k-mesh, bands at 2 k-points): 2.8 min on 16 vCPUs (AMD EPYC).", "r²SCAN single point with independent-particle optics, 2 runs (38 atoms, 3×3×3 k-mesh): 54 s (1 k-point for the optics, 68 empty bands) and 9.1 min (121 empty bands) on 4 vCPUs (Intel Xeon).", "Together these used 84 vCPU-minutes."]}}